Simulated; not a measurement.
{"formula": "LiBaF4", "space_group": "P-1", "property": "refractive index and optical absorption", "method": {"name": "r²SCAN by independent particles, moved to HSE06's gap, without excitons, local fields, phonons or spin–orbit coupling", "program": "dft", "known_error": "We have no test on magnets, and in our tests on 54 other crystals with direct gaps over 1.2 eV, it missed the refractive index measured below the gap by 3% on average."}, "notes": ["In a magnet one shift for all transitions is crude, and those within an ion's own shell, which colour many such crystals, are missing.", "The onsets share the error of HSE06's gap. We have no test on such magnets, and in our tests on 44 magnetic insulators of 3d metals HSE06 missed the measured gap by 0.7 eV on average.", "Coordinates of k are in the reciprocal axes of the conventional cell.", "The remaining notes are on the crystal's structure and ground state.", "Where the moments lie on non-metals, the gap in r²SCAN can be far narrower than a hybrid functional's.", "r²SCAN can choose the wrong magnetic order, or give one to a crystal that really has none."], "caution": "The crystal's structure or ground state is in some doubt; see the notes after the results.", "values": {"refractive_index_at_long_wavelengths": 1.63, "electronic_permittivity": 2.65, "refractive_index_at_589_nm": 1.71, "refractive_index_at_589_nm_by_polarisation": {"at 47° from c": 1.47, "at 40° from b": 1.77, "at 35° from a": 1.86}, "birefringence_at_long_wavelengths": 0.279, "birefringence_at_589_nm": 0.39, "abbe_number": 8.5, "onset_of_direct_absorption_at_1_per_μm_eV": 3.32, "onset_above_band_gap_eV": 0.09, "onset_of_direct_absorption_at_10_per_μm_eV": 3.47, "direct_absorption_at_589_nm_per_μm": 0, "efficiency_of_an_ideal_solar_cell_0.5_μm_thick_by_direct_absorption_percent": 2.1}, "structure": {"cell": {"a": 5.059, "b": 5.115, "c": 7.382, "alpha": 104.86, "beta": 108.54, "gamma": 90.73}, "sites": [["Li", "2i", 0.1863, 0.2999, 0.2376], ["Ba", "2i", 0.3789, 0.1805, 0.7458], ["F", "2i", 0.1132, 0.5909, 0.9415], ["F", "2i", 0.1406, 0.0279, 0.3423], ["F", "2i", 0.3377, 0.6049, 0.4603], ["F", "2i", 0.4608, 0.2525, 0.1284]], "relaxed_in": "r²SCAN", "starting_structure": "a calculated one from the Alexandria database"}, "ground_state": {"method": "r²SCAN", "program": "dft", "energy_above_hull_meV_per_atom": 82, "magnetic_order": "ferromagnetic", "kind_of_order_is_decided_in_this_method": false}, "notes_on_the_results": {"notes": ["Every transition is moved up by 1.63 eV, which makes the least direct gap 3.32 eV, as in HSE06. The band gap in HSE06 is 3.23 eV, and without phonons nothing is absorbed between the two.", "The transition across r²SCAN's least direct gap, at the zone-boundary point k = (0.5, 0, −0.5), is weak: its Kane energy 2|p|²/m is 0.08 eV, as a mean over polarisations. No transition at that point up to 3.0 eV higher has a mean Kane energy of 1 eV.", "Some polarisation reaches 1 per μm at 3.32 eV, and at 3.43 eV all of them do, a spread of 0.10 eV. The first polarisation lies at 42° from a and the last at 51° from c, 78° apart.", "Up to 10 eV, the mean ε₂, smoothed by 0.1 eV, has peaks of 5.0 at 3.6 eV and 1.8 at 5.5 eV.", "The remaining notes are on the crystal's structure and ground state.", "The magnetic order is undecided, since the lowest states are too close to rank with confidence.", "The gap depends on the order: in r²SCAN and on the same k-points, another state, with opposed spins and no net moment, has a gap that is 0.08 eV wider."]}, "run_times": {"this_property": ["HSE06 single point with band energies (12 atoms, 48 k-points, bands at 8 k-points, spin-polarised): 40 s on 16 vCPUs (Intel Xeon).", "r²SCAN single point with independent-particle optics (12 atoms, 240 k-points, 90 bands, k·p interpolation between the k-points, spin-polarised): 59 s on 16 vCPUs (Intel Xeon).", "r²SCAN single point with independent-particle optics (12 atoms, 240 k-points, 1 k-point for the optics, 28 empty bands, spin-polarised): 43 s on 16 vCPUs (Intel Xeon).", "Together these used 38 vCPU-minutes."]}}